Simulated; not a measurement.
{"film": "amorphous In–Ga–Zn oxide (In:Ga:Zn = 2:3:1)", "defect": "one H in an oxygen vacancy", "method": "Plane-wave PAW DFT in VASP 6.6.1, with the potentials In_d, Ga_d_GW, Zn, O and H, at 450 eV, in a periodic amorphous cell of about 72 metal atoms, made self-consistent at the one k-point (¼, ¼, ¼). Each run begins with a rough one in PBEsol, which in a charged cell gives a BRMIX warning, as it starts from neutral atoms. Every run is a single point at a structure that r²SCAN relaxed in our DFT code, in a cell that a learned potential had quenched. A defect's structure is a minimum from a search about one site. It needn't be the lowest there, nor its charge the stable one. The cell has one defect for about 100 O, and a uniform background cancels any charge. Its O are matched to the perfect film's by the least movement, which also names any vacant site, and a distance from the defect is from the nearest of that site and its H. r²SCAN and LAK are meta-GGAs, and HSE06 is a screened hybrid. A quadrupole coupling, as NMR sees it, is C_Q = eQV_zz/h, where V_zz is the largest principal value in size of the electric field gradient at the nucleus, with the atoms at rest and no spin. η is that tensor's asymmetry, from 0 to 1, and near 1 the sign of C_Q means little. Q is 2.85783 for ²H, −25.58 for ¹⁷O, 772 for ¹¹⁵In, 107 for ⁷¹Ga and 122 for ⁶⁷Zn, in mb (Pyykkö, Mol. Phys. 116, 1328, 2018), the last good to 8%. The cores are frozen, so their polarisation is left out. The atoms described are any H, any hydroxyl's O, the nearest metal to any H on metal and, where electrons are trapped, the nearby metal or pair of metals whose spheres gain most s electrons in r²SCAN. Beside an H, those must also match the metals that hold the electrons in our DFT code. If that leaves no O or no metal, the most changed one is added, which is that within 4 Å whose 1s level the defect moves most, up or down. In, Ga and Zn count as bonded to O within 2.65, 2.35 and 2.5 Å, and to H within 2.45, 2.2 and 2.25, and H to O within 1.3.", "film's_making": "The film is modelled by 8 cubic, periodic and stoichiometric cells of 174 atoms, with no surface and no hydrogen of their own. A learned potential cooled each from a melt, at 10 K/ps from 1,900 to 700 K, at no pressure. r²SCAN relaxed the cells to zero pressure, though a cube keeps a shear stress of about 1 GPa, and aged them: it put a vacancy (neutral, and +2) or a proton at each O, or a hydride beside each metal atom, relaxed, undid that and relaxed again, and kept any form that was over 0.04 eV lower with no O–O or metal–metal bond. A wider search can still find lower ones. A sputtered or ALD film isn't made so, and its structure may differ.", "known_errors": "Against PySCF's r²SCAN with all electrons in 11 small molecules, the gradients at In, Ga and Zn were on average 10 to 12% too small with the usual potentials, and 2 to 4% with semicore ones, which free the next s and p shells. With either they were about 4% too small at O, and 3% too large at H. In four cells of amorphous InGaZnO₄, semicore potentials raised In's by 10%, Ga's by 9% and Zn's by 4%. No value here is corrected for that. In five defects' cells with the usual potentials, a cutoff of 600 eV or four k-points moved an element's in r²SCAN by under 1% on average. No larger cell was tried, and no second code has repeated a film.", "lab_check": "Against seven measured couplings of Zn, Ga and O in crystalline oxides and hydroxides, r²SCAN's median miss was 20%, which misses our bar of 15%, LAK's 20% and HSE06's 18%. r²SCAN's were 20 to 26% too small at three Ga, 43% at the one Zn, and up to 17% too large at three O. With semicore potentials, which we tried afterwards, its median miss was 18%. We found none at In or H, or in a film.", "series": "Quadrupole couplings: single H atoms in oxygen vacancies in amorphous In–Ga–Zn oxide (In:Ga:Zn = 2:3:1)", "cell": {"name": "cell 4, site 146", "atoms_with_no_defect": "In24 Ga36 Zn12 O102", "side_Å": 13.04, "film's_density_g/cm³": 5.81}, "charge": "−1", "hydrogen_is": "H on metal", "metals_about_the_vacant_site_in_the_perfect_film": "In2Ga2", "atoms_within_4_Å_of_the_defect_or_described_below,_by_their_numbers_in_this_cell,_xyz_in_Å": "the vacant site: -0.50 -0.70 1.66; H 173: 0.00 0.00 0.00; Ga 59: 1.35 -0.56 0.39; In 17: -0.30 0.25 2.94; In 23: -1.16 -2.49 2.42; Ga 47: -2.59 -0.13 0.87; O 103: -1.98 -0.97 -0.78; O 112: 1.88 -0.76 2.23; O 78: -1.88 1.58 0.31; O 110: -0.43 1.35 -2.14; O 124: -2.54 0.47 2.77; O 142: 2.46 1.04 0.39; O 144: 1.63 -2.31 -0.21; O 87: -3.03 -1.96 1.35; Ga 33: -1.84 0.16 -2.19; Ga 46: -0.83 2.72 -0.84; O 160: 0.51 2.17 2.76; O 134: -0.07 -0.60 4.92; O 172: 2.62 -0.12 -2.08; O 130: 0.60 3.30 0.17; Zn 65: 1.93 -2.28 3.41; O 88: 0.57 -1.72 -2.86; Ga 28: 2.73 1.57 -1.40; O 91: 0.52 -3.66 3.23; O 102: -2.45 -2.29 4.13; Ga 56: 1.97 2.47 1.61; Ga 32: 0.66 -3.12 -1.66; Ga 34: -1.79 -1.12 5.35; O 76: -0.89 -3.76 -0.81; O 143: -1.68 -4.48 1.84", "about_this_form": ["Its H is bonded as at charge +1, and metals nearby trap the two further electrons. Except in Ga-rich films with no In, such forms nearly always lie over their site's form at +1 in HSE06, even with the Fermi level at the conduction edge."], "nuclei": [{"nucleus": "²H of atom 173", "is": "an H on metal", "neighbours_(and_how_many_O_each_metal_has)": "Ga at 1.51 Å (3 O); nearest O at 2.34 and 2.48 Å", "C_Q_MHz": {"r²SCAN": 0.088, "LAK": 0.092, "HSE06": 0.088}, "η": {"r²SCAN": 0.03, "LAK": 0.03, "HSE06": 0.03}}, {"nucleus": "¹⁷O of atom 112", "is": "the most changed O within 4 Å", "neighbours_(and_how_many_O_each_metal_has)": "Ga at 1.92 Å (3 O), Zn at 1.93 Å (4 O), In at 2.17 Å (6 O), In at 2.50 Å (4 O)", "from_the_defect_Å": 2.44, "in_the_perfect_film": "Ga at 1.84 Å (4 O), Zn at 1.89 Å (4 O), In at 2.08 Å (5 O)", "moved_from_there_Å": 0.25, "in_the_perfect_film_in_r²SCAN": {"C_Q_MHz": 3.77, "η": 0.42}, "C_Q_MHz": {"r²SCAN": -2.65, "LAK": -2.62, "HSE06": -2.68}, "η": {"r²SCAN": 0.83, "LAK": 0.72, "HSE06": 0.89}}, {"nucleus": "⁷¹Ga of atom 59", "is": "the nearest metal to an H on metal", "neighbours": "O at 1.88, 1.92 and 1.95 Å; H at 1.51 Å; nearest metal Ga at 3.05 Å", "from_the_defect_Å": 1.51, "in_the_perfect_film": "O at 1.84, 1.86, 1.86 and 1.87 Å; nearest metal Ga at 3.02 Å", "moved_from_there_Å": 0.46, "in_the_perfect_film_in_r²SCAN": {"C_Q_MHz": 7.9, "η": 0.39}, "C_Q_MHz": {"r²SCAN": -35.8, "LAK": -36.1, "HSE06": -36.5}, "η": {"r²SCAN": 0.93, "LAK": 0.92, "HSE06": 0.93}}, {"nucleus": "¹¹⁵In of atom 23", "is": "a metal with a share of the trapped electrons", "neighbours": "O at 2.14, 2.15, 2.19 and 2.23 Å; nearest metal In at 2.92 Å", "from_the_defect_Å": 2.05, "in_the_perfect_film": "O at 2.08, 2.09, 2.10, 2.15 and 2.20 Å; nearest metal Ga at 3.13 Å", "moved_from_there_Å": 0.15, "s_electrons_gained_in_r²SCAN": 0.12, "in_the_perfect_film_in_r²SCAN": {"C_Q_MHz": -187, "η": 0.76}, "C_Q_MHz": {"r²SCAN": 205, "LAK": 211, "HSE06": 219}, "η": {"r²SCAN": 0.85, "LAK": 0.97, "HSE06": 0.87}}, {"nucleus": "¹¹⁵In of atom 17", "is": "a metal with a share of the trapped electrons", "neighbours": "O at 2.09, 2.16, 2.27 and 2.50 Å; nearest metal In at 2.92 Å", "from_the_defect_Å": 1.61, "in_the_perfect_film": "O at 2.05, 2.09, 2.11, 2.23 and 2.36 Å; nearest metal Ga at 3.10 Å", "moved_from_there_Å": 0.68, "s_electrons_gained_in_r²SCAN": 0.11, "in_the_perfect_film_in_r²SCAN": {"C_Q_MHz": 250, "η": 0.69}, "C_Q_MHz": {"r²SCAN": -240, "LAK": -247, "HSE06": -257}, "η": {"r²SCAN": 0.56, "LAK": 0.53, "HSE06": 0.52}}], "other_atoms_within_4_Å": {"columns": "the atom (and its neighbours), its distance from the defect in Å, C_Q in MHz in the perfect film in r²SCAN, the same here in r²SCAN, LAK and HSE06, and η here in r²SCAN", "rows": ["Ga 47 (5 O, was 6 O) 2.31 -11.2 17.2 17.3 17.7 0.43", "O 103 (InGa2) 2.34 4.17 4.92 4.68 5.07 0.47", "O 78 (Ga3) 2.48 4.17 4.62 4.38 4.76 0.73", "O 110 (Ga3) 2.57 3.78 4.31 4.10 4.43 0.61", "O 124 (In2Ga) 2.61 4.26 4.31 4.01 4.45 0.80", "O 142 (InGa3, was Ga3) 2.70 5.65 3.47 3.28 3.62 0.20", "O 144 (Ga3) 2.84 6.28 5.66 5.29 5.89 0.24", "O 87 (In3Ga) 2.85 -0.77 1.41 1.40 1.54 0.40", "Ga 33 (4 O) 2.86 15.4 -14.8 -14.9 -15.4 0.98", "Ga 46 (5 O) 2.96 8.8 9.7 9.6 10.1 0.53", "O 160 (In2Ga) 3.24 6.24 6.72 6.32 6.98 0.28", "O 134 (In2Ga) 3.29 3.37 3.95 3.72 4.10 0.42", "O 172 (InGa2) 3.34 4.69 3.62 3.41 3.73 0.41", "O 130 (Ga3) 3.36 3.93 3.79 3.45 4.00 0.85", "Zn 65 (4 O) 3.38 28.7 24.9 25.3 25.5 0.70", "O 88 (InGa2) 3.38 -5.04 -4.92 -4.71 -5.08 0.93", "Ga 28 (4 O) 3.44 -21.1 -19.6 -19.5 -20.6 0.11", "O 91 (InGa2Zn) 3.50 -2.81 2.13 2.04 2.18 0.98", "O 102 (In2Ga) 3.53 4.51 4.07 3.82 4.23 0.46", "Ga 56 (5 O) 3.55 19.7 -19.3 -19.5 -20.0 0.82", "Ga 32 (4 O) 3.59 16.1 13.5 13.6 13.9 0.82", "Ga 34 (4 O) 3.93 19.6 20.9 21.0 21.8 0.43", "O 76 (InGa2) 3.95 5.73 5.88 5.52 6.10 0.47", "O 143 (InGa2) 3.96 4.60 4.89 4.58 5.08 0.41"]}, "run_times": ["r²SCAN ground state, with core levels and field gradients, in VASP, 2 runs (174 atoms): 665 to 682 s each on 16 vCPUs (Intel Xeon).", "LAK ground state, with core levels and field gradients, in VASP (174 atoms): 668 s on 16 vCPUs (Intel Xeon).", "HSE06 ground state, with core levels and field gradients, in VASP (174 atoms): 3,222 s on 16 vCPUs (AMD EPYC)."]}